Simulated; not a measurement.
{"formula": "Co2ZnGa5", "space_group": "P4_2/m", "property": "electric field gradients and quadrupole couplings", "method": {"name": "r²SCAN", "program": "dft", "known_error": "In our tests on 74 crystals, none a known magnet or with a U, 83 quadrupole couplings lay typically 10% from the measured ones, but small ones can be far off, and in four salts with nearly degenerate d orbitals Fe's Mössbauer splittings were mostly 1.6 to 3 times too large."}, "notes": ["The gradients are for atoms at rest. Vzz is the tensor's principal value of largest size. A coupling is the size of eQVzz/h, for the isotope's tabulated quadrupole moment Q (Stone, IAEA, INDC(NDS)-0833, 2021). A site's number counts its element's sites in the structure's order.", "The gradients are those of the magnetic state, whose order, uneven filling of the orbitals or slight distortion can give a site a gradient or an asymmetry that the structure's symmetry forbids. Where it makes a site's atoms differ, the largest is given. An NQR line leaves out the hyperfine field of that order, which would split it."], "caution": "Some of these results are doubtful; see the notes after them.", "values": {"sites": {"Co": {"Vzz_1e21_V_per_m2": 0.82, "asymmetry": 0.84, "isotope": "59Co", "quadrupole_coupling_size_MHz": 8.35, "highest_NQR_line_MHz": 1.66}, "Zn": {"Vzz_1e21_V_per_m2": -12.0, "asymmetry": 0.07, "isotope": "67Zn", "quadrupole_coupling_size_MHz": 35.5, "highest_NQR_line_MHz": 10.7}, "Ga1": {"Vzz_1e21_V_per_m2": -19.9, "asymmetry": 0.09, "Vzz_axis": "at right angles to c (towards a neighbouring Co)", "isotope": "69Ga", "quadrupole_coupling_size_MHz": 82.1, "highest_NQR_line_MHz": 41.1}, "Ga2": {"Vzz_1e21_V_per_m2": -13.7, "asymmetry": 0.81, "Vzz_axis": "towards a neighbouring Co", "isotope": "69Ga", "quadrupole_coupling_size_MHz": 56.6, "highest_NQR_line_MHz": 31.2}}}, "structure": {"cell": {"a": 6.22, "c": 6.288}, "sites": [["Co", "4j", 0.1588, 0.3525, 0], ["Zn", "2a", 0, 0, 0], ["Ga", "2b", 0.5, 0.5, 0], ["Ga", "8k", 0.148, 0.6633, 0.2394]], "relaxed_in": "r²SCAN", "starting_structure": "a guess, made by putting other elements into another crystal's structure, and relaxing or resizing it with learned potentials"}, "ground_state": {"method": "r²SCAN", "program": "dft", "energy_above_hull_meV_per_atom": 0, "magnetic_order": "ferromagnetic"}, "notes_on_the_results": {"notes": ["By Löwdin's projections, Ga1's p orbital along the axis of Vzz holds 0.87 electrons, and the two across it 0.53 each on average; Ga2's p orbital along the axis of Vzz holds 0.89 electrons, and the two across it 0.68 each on average. These counts move charge from anions to cations, so they compare only between sites with like neighbours, and to about 0.03 electron. In our tests such counts followed large changes of a gradient, but not always those of about 10%.", "At Co and Zn, a coarser mesh of k-points may change the gradient by up to a quarter, or by 0.04 × 10²¹ V/m² where it is small.", "Where the asymmetry is near 1, Vzz's sign and axis say little.", "The remaining notes are on the crystal's structure and ground state.", "DFT often gives a metal weak moments that the real one lacks, so this one's may not be real."]}, "run_times": {"this_property": ["r²SCAN single point with electric field gradients, 2 runs (16 atoms, spin-polarised): 41 s (360 k-points) and 84 s (700 k-points) on 16 vCPUs (AMD EPYC).", "r²SCAN single point (16 atoms, 512 k-points, spin-polarised): 81 s on 16 vCPUs (AMD EPYC).", "Together these used 55 vCPU-minutes."]}}